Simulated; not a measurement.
{"step": "Ni(tmeda)* → Ni* + tmeda*", "abbreviations": {"tmeda": "tetramethylethylenediamine, C6H16N2"}, "face": "NiAl(100)", "about": "Part of a network of reactions for the thermal atomic layer deposition of NiAl on itself. The slab was cut from the crystal at rev-vdW-DF2's lattice (a = 2.881 Å), and is 8.6 Å thick, with its lowest 57% of atoms held and Al outermost. In rev-vdW-DF2 its surface energy is 26% above that of the lowest face that was tried, (110), at chemical potentials midway between those of the film's equilibria with its two neighbouring solids. In rev-vdW-DF2's tests of this slab with Cl, CO and an adatom, a finer k-mesh than the energies' moved an energy of adsorption by up to 0.02 eV (1.4%), a wider cell (where the site was the same) by 0.007 eV (0.4%), and more held layers by 0.03 eV (1.9%), where the percentages are of those energies' mean size.", "method": "Plane-wave PAW DFT in our DFT code. rev-vdW-DF2 made the structures and vibrations, from starts that learned potentials proposed, and r²SCAN+rVV10, optB88-vdW and RPBE are single points on those structures. optB88-vdW is close kin to rev-vdW-DF2, so their agreement shows little, and RPBE has no dispersion, so it binds large fragments too weakly. A star marks what is adsorbed. Each fragment is alone in its cell on a clean face, where a film that grows is crowded and rough. Energies are electronic, with no zero-point energy unless they say so. The slab is Al48Ni36, with its lowest 48 atoms held, in a cell of 1.00 nm² by 27.5 Å, with a dipole correction. Its k-mesh is 2×2 shifted for structures and 3×3 shifted for energies, which are extrapolated from a Gaussian smearing of 0.2 eV. Each energy had a search for lower electronic states. rev-vdW-DF2's also tested for a magnet, and the other methods have spin only where it found one. Wavenumbers are with the slab held still, so by the reduced mass the stretch of a bond to one of its atoms is too low, by up to about half where that atom is much the lighter. Reactants and products are each at their lowest found, and apart, from runs that aren't among those timed here. Atoms count as bonded within 1.22 times the sum of their covalent radii plus 0.1 Å, and hollows of different stacking aren't told apart.", "search": "The learned potential PET-MAD began 32 scans, and refined the lowest, which it also tried at 24 other places. Another learned potential climbed from 32 copies of the lowest tops. DFT tried 2 of the lowest paths, and a lower one may exist. Moves between sites and conformers are taken to be faster than the step. One calculator jumped between all these structures, which is the likely cause of any warning on its trajectory's energy.", "known_errors": ["Against 15 barriers of small molecules on Ru, Rh, Ir and NiAl, derived from measurements (three are those of functionals that match molecular beams, one of them RPBE), the mean absolute error was 0.41 eV (46% of the mean size) in rev-vdW-DF2, 0.50 (55%) in r²SCAN+rVV10, 0.35 (39%) in optB88-vdW and 0.16 (18%) in RPBE. On average rev-vdW-DF2 put the 7 from the gas 0.56 eV (77%) too low, the 5 splittings on the surface 0.29 eV (31%) too low and the 3 recombinations 0.28 eV (22%) too high. In rev-vdW-DF2, 29 differences between them of over 0.2 eV (0.87 on average) were 58% off, and 86% had the right sign. So rev-vdW-DF2 missed our pass mark (0.2 eV and 25%, with differences under 50% off and 85% right in sign). RPBE met it. Trends between faces are barely tested. No measured case had a halogen, a precursor or a large ligand, or was on Mo or a silicide.", "In all 26 whole reactions that were checked against tabulated enthalpies (of metal halides, carbonyls and RuO₄), all four methods put the way from the gaseous precursor to the film too far uphill, by a mean 1.6 to 1.9 eV a molecule (47% to 57% of the mean size). Their spread doesn't show this error, and how it's shared among the steps is unknown.", "A random 162 steps were searched again on PET-MAD alone, about three times as hard and from another seed. In rev-vdW-DF2 its top was over 0.1 eV lower (about 14% of a typical barrier) in 24, and that much higher in 11. Only 10 of the lower ones were converged saddles that lead to the products, and those were at most 0.5 eV lower.", "As a test of the program alone, VASP made r²SCAN+rVV10 single points on the same structures for 1099 steps of smaller fragments without spin. Its barriers differed from our DFT code's by a mean 0.004 eV (0.6% of their mean size), and by at most 0.03."], "outcome": "The top is a saddle that was converged on DFT's forces, with a negative curvature along its mode. DFT relaxations from its two sides gave the structures before and after it. Those could stop at 0.05 eV/Å, so either may be a shelf and no true minimum.", "top_above_the_reactants_eV": {"rev-vdW-DF2": 0.81, "r²SCAN+rVV10": 0.92, "optB88-vdW": 0.78, "RPBE": 0.65, "range": "0.27 eV, 34% of their mean size (0.14 eV without RPBE)"}, "reaction_energy_eV": {"rev-vdW-DF2": 0.25, "r²SCAN+rVV10": 0.38, "optB88-vdW": 0.23, "RPBE": 0.28, "range": "0.15 eV, 53% of their mean size (0.15 eV without RPBE)", "signs": "agree"}, "rates": {"about": "By transition-state theory, at kT/h over the highest in free energy of the top and the two sides, with no tunnelling, diffusion or count of equivalent paths. Where two fragments meet, a constant is per site, and is to be multiplied by both coverages. The adsorbate's atoms vibrate harmonically on a rigid slab, with imaginary modes and those under 50 cm⁻¹ raised to that, which understates the entropy of what is loosely bound.", "°C": [200, 300, 400], "forward": {"rev-vdW-DF2_zero_point_change_to_the_top_eV": -0.06, "rev-vdW-DF2_prefactor_over_the_top_at_300_°C_per_s": "2.8e+13", "log10_rate_constant_per_s": {"rev-vdW-DF2": [5.4, 6.8, 7.9], "r²SCAN+rVV10": [4.2, 5.9, 7.0], "optB88-vdW": [5.8, 7.2, 8.1], "RPBE": [7.1, 8.2, 9.1], "range": [2.9, 2.3, 2.1], "range_without_RPBE": [1.6, 1.3, 1.1]}}, "backward": {"rev-vdW-DF2_zero_point_change_to_the_top_eV": -0.05, "rev-vdW-DF2_prefactor_over_the_top_at_300_°C_per_s": "3.5e+13", "log10_rate_constant_per_s": {"rev-vdW-DF2": [7.9, 9.0, 9.7], "r²SCAN+rVV10": [8.2, 9.2, 9.9], "optB88-vdW": [8.2, 9.2, 9.8], "RPBE": [10.0, 10.6, 11.1], "range": [2.1, 1.6, 1.4], "range_without_RPBE": [0.3, 0.2, 0.2]}}}, "in_rev-vdW-DF2": {"apart": {"Ni(tmeda)*": "Ni to 4 Al and 1 Ni; N to 1 Al", "Ni*": "Ni to 4 Al", "tmeda*": "N to 1 Al (×2)"}, "along_the_path": {"before": {"eV_against_the_top_on_the_structures_mesh": -0.79, "parting_Ni1–N17_Å": 2.04, "bonded": "Ni to 4 Al and 1 Ni; N to 1 Al"}, "top": {"eV_against_the_top_on_the_structures_mesh": 0.0, "parting_Ni1–N17_Å": 2.91, "bonded": "Ni to 4 Al and 1 Ni; N to 1 Al"}, "after": {"eV_against_the_top_on_the_structures_mesh": -0.65, "parting_Ni1–N17_Å": 4.81, "bonded": "Ni to 4 Al; N to 1 Al (×2)"}}, "at_the_top": {"bonds_to_the_slab_Å": {"Ni1–Al(s)": [2.34, 2.34, 2.35, 2.37], "Ni1–Ni(s)": [2.75], "N6–Al(s)": [2.24]}, "own_bonds_Å": {"C2–N6": 1.49, "N6–C7": 1.49, "N6–C11": 1.51, "C11–C14": 1.53, "C14–N17": 1.46, "N17–C18": 1.46, "N17–C22": 1.46}, "bader_charge_e": -1.93, "bader_charges_e": {"Ni1": -1.71, "C2": 0.26, "N6": -1.08, "C7": 0.27, "C11": 0.26, "C14": 0.32, "N17": -0.96, "C18": 0.32, "C22": 0.31}, "work_function_eV": {"clean": 4.22, "with_it": 2.93}, "d_band_centre_of_the_bonded_atoms_when_clean_eV": -1.98, "largest_move_of_a_slab_atom_Å": 0.2, "wavenumbers_cm-1": "54i 41 64 74 79 133 137 162 171 178 181 195 218 250 283 285 312 340 349 358 449 459 484 495 757 798 848 950 993 1008 1027 1045 1056 1075 1085 1130 1131 1157 1184 1208 1245 1256 1295 1337 1372 1381 1388 1397 1402 1408 1416 1421 1428 1428 1435 1441 1444 1447 1454 2787 2798 2820 2839 2841 2887 2891 2910 2949 2966 2980 2981 3000 3003 3018 3025", "structure_Å": "Ni1 0.00 0.00 1.24; C2 -5.67 2.06 2.84; H3 -5.58 3.09 2.47; H4 -6.57 1.60 2.41; H5 -5.76 2.07 3.94; N6 -4.47 1.28 2.44; C7 -4.63 -0.08 3.03; H8 -4.63 -0.02 4.13; H9 -3.83 -0.75 2.68; H10 -5.59 -0.49 2.69; C11 -3.27 2.01 3.01; H12 -3.63 2.65 3.83; H13 -2.91 2.69 2.22; C14 -2.11 1.15 3.50; H15 -2.28 0.85 4.56; H16 -2.03 0.22 2.90; N17 -0.82 1.83 3.35; C18 -0.79 3.18 3.91; H19 0.21 3.60 3.74; H20 -0.99 3.18 5.01; H21 -1.51 3.83 3.41; C22 0.24 1.01 3.91; H23 1.22 1.48 3.70; H24 0.24 0.00 3.45; H25 0.14 0.88 5.01; Ni(s) -0.01 0.01 -1.51; Al(s) -0.40 2.00 0.03; Al(s) 1.98 0.40 0.06; Al(s) -1.97 -0.45 0.06; Al(s) 0.38 -1.99 0.06; Al(s) -4.41 1.20 0.20"}}, "run_times": ["a search for a fragment's poses with the learned potential PET-MAD (109 atoms): 1,053 s on 16 vCPUs (Intel Xeon).", "a search for a step's saddles with the learned potential PET-MAD (109 atoms): 2,770 s on 16 vCPUs (Intel Xeon).", "rev-vdW-DF2 search for a saddle and its ends in our DFT code, with the learned potential PET-MAD choosing the steps, 2 runs (109 atoms): 1,274 to 2,309 s each on 16 vCPUs (AMD EPYC, Intel Xeon).", "rev-vdW-DF2 relaxation of a slab in our DFT code (84 atoms): 53 s on 16 vCPUs (Intel Xeon).", "rev-vdW-DF2 single point on a slab in our DFT code, with a search for lower electronic states, 3 runs (84 to 109 atoms): 37 to 387 s each on 16 vCPUs (AMD EPYC, Intel Xeon).", "r²SCAN+rVV10 single point on a slab in our DFT code, with a search for lower electronic states, 2 runs (84 to 109 atoms): 130 to 216 s each on 16 vCPUs (AMD EPYC, Intel Xeon).", "optB88-vdW single point on a slab in our DFT code, with a search for lower electronic states, 2 runs (84 to 109 atoms): 70 to 73 s each on 16 vCPUs (Intel Xeon).", "RPBE single point on a slab in our DFT code, with a search for lower electronic states, 2 runs (84 to 109 atoms): 41 to 44 s each on 16 vCPUs (AMD EPYC, Intel Xeon).", "searches for saddles and their ends with a learned potential, and not DFT (109 atoms): 21 s on one shared H100.", "rev-vdW-DF2 force constants of an adsorbate by finite differences in our DFT code, 5 runs (109 atoms): 319 to 981 s each on 16 vCPUs (AMD EPYC, Intel Xeon)."]}